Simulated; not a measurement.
{"material": "TiOs on diamond(001)", "family": "contacts to diamond", "design": {"semiconductor": "diamond", "face": "(001)", "contact": "TiOs", "termination": null}, "name": "TiOs on diamond(001)", "semiconductor": "diamond", "semiconductor_face": "(001)", "contact": "TiOs", "contact_structure": "relaxed from COD 1537945", "contact_space_group": "Pm-3m", "spin": "none, so any magnetic order is left out", "terminating_element": null, "segregated_element": null, "method": "Periodic cells of alternating semiconductor and contact, each with two interfaces and its own orientation of the contact, which takes the strain. The learned potential PET-MAD chose each cell's endings and arrangement. Our DFT code then relaxed all but the semiconductor's middle in r²SCAN (PAW, 480 eV). A barrier joins r²SCAN's Fermi level to the bulk's HSE06 band edges through the electrostatic potential in that middle, with spin–orbit coupling in the valence edge. It and the interface energy are means of the cell's two interfaces. The interface energy is against the bulk semiconductor and the strained contact, whose strain energy is the learned potential's, at the chemical potentials given, which are in the middle of any range that is left free, and against the pure element for any added atoms. That with no reservoir has each cell at the potentials that favour it least, of those that the two crystals allow. A relaxation has settled once its forces are under 0.12 eV/Å and the next step promises under 0.03 eV, or once they are under 0.35 eV/Å and two steps have gained under 0.03 eV.", "check_against_measurements": {"summary": "This method failed its comparison with measurements on such contacts. Against published hole barriers of 38 contacts on bare or terminated diamond, it was 0.62 eV off (root mean square), and 0.31 eV too high on average. The difference between two contacts or terminations was 0.66 eV off, which ties with the 0.67 eV of predicting none. Compounds and interface energies are unchecked. That comparison came before terminated faces were made to keep their order, and a rerun of most of those cases was no better. The calculated gap is 5.30 eV, against a measured 5.47 (as quoted by Baumann and Nemanich, Journal of Applied Physics 83, 2072, 1998). So these values are this method's, and aren't known to be a real contact's.", "properties": {}}, "notes": ["every interface is clean and at 0 K; the search lets the outer 3 to 4 Å of each crystal mix, which for a reactive metal can take up most or all of the contact, as that may be only 11 Å thick", "the search is short and can miss the lowest arrangement, and the barriers have no image lowering or band bending", "the k-mesh is shifted to leave out the zone's centre, so states at a band's very edge aren't sampled; a negative barrier means that the Fermi level lies in the band, and its size is rough", "VASP supplied the band edges' small steps from the k-mesh to the true extrema, and the spin–orbit shift"], "electron_barrier_eV": 4.01, "hole_barrier_eV": 1.28, "hse06_band_gap_eV": 5.3, "interface_energy_J_per_m2": 3.93, "interface_energy_with_no_reservoir_J_per_m2": 4.76, "values_are": "means over the cells", "cells_without_a_result": 0, "barrier_standard_error_eV": 0.28, "barrier_standard_error_is": "from these cells' scatter", "chemical_potentials_against_the_elements_eV": {"C": 0.0, "Ti": -0.81, "Os": -0.81}, "cells": [{"contact_face": "(100)", "contact_strains_percent": [3.4, 3.4], "area_angstrom2": 50.7, "formula": "C155Os20Ti25", "electron_barrier_eV": 4.29, "hole_barrier_eV": 1.01, "interface_energy_J_per_m2": 3.9, "k_mesh": [4, 4, 1], "largest_force_eV_per_angstrom": 0.249, "relaxation_settled": true, "thickest_mixed_layer_angstrom": 0.0, "contact_atoms": 45, "contact_atoms_over_3.6_angstrom_from_the_semiconductors": 26, "structure_from_the_learned_potential": {"lattice_angstrom": [[5.035, 5.035, 0.0], [-5.035, 5.035, 0.0], [2.148, 2.386, 31.844]], "species": ["Ti", "Ti", "Ti", "Ti", "Ti", "Os", "Os", "Os", "Os", "Os", "Ti", "Ti", "Ti", "Ti", "Ti", "C", "C", "C", "C", "C", "C", "C", "C", "C", "C", "C", "C", "C", "C", "C", "C", "C", "C", "C", "C", "C", "C", "C", "C", "C", "C", "C", "C", "C", "C", "C", "C", "C", "C", "C", "C", "C", "C", "C", "C", "C", "C", "C", "C", "C", "C", "C", "C", "C", "C", "C", "C", "C", "C", "C", "C", "C", "C", "C", "C", "C", "C", "C", "C", "C", "C", "C", "C", "C", "C", "C", "C", "C", "C", "C", "C", "C", "C", "C", "C", "C", "C", "C", "C", "C", "C", "C", "C", "C", "C", "C", "C", "C", "C", "C", "C", "C", "C", "C", "C", "C", "C", "C", "C", "C", "C", "C", "C", "C", "C", "C", "C", "C", "C", "C", "C", "C", "C", "C", "C", "C", "C", "C", "C", "C", "C", "C", "C", "C", "C", "C", "C", "C", "C", "C", "C", "C", "C", "C", "C", "C", "C", "C", "C", "C", "C", "C", "C", "C", "C", "C", "C", "C", "C", "C", "Ti", "Ti", "Ti", "Ti", "Ti", "Os", "Os", "Os", "Os", "Os", "Ti", "Ti", "Ti", "Ti", "Ti", "Os", "Os", "Os", "Os", "Os", "Ti", "Ti", "Ti", "Ti", "Ti", "Os", "Os", "Os", "Os", "Os"], "cartesian_positions_angstrom": [[1.117, 2.378, -12.898], [-1.918, 3.401, -12.892], [2.131, 5.414, -12.862], [-0.898, 6.42, -12.865], [0.108, 9.432, -12.857], [1.116, 7.439, -11.397], [-2.895, 5.427, -11.378], [3.091, 3.356, -11.37], [0.125, 4.396, -11.362], [-0.89, 1.364, -11.362], [1.062, 2.38, -9.94], [-1.859, 3.432, -9.845], [2.159, 5.39, -9.684], [-0.859, 6.35, -9.676], [0.005, 9.347, -9.666], [1.186, 7.265, -9.315], [-1.278, 4.663, -7.982], [3.761, 4.573, -7.969], [1.252, 7.966, -7.96], [-1.22, 7.926, -7.94], [1.25, 4.57, -7.948], [-1.246, 2.976, -7.937], [1.266, 2.947, -7.939], [-3.801, 4.626, -7.933], [-0.008, 4.945, -7.15], [-2.539, 4.968, -7.148], [2.513, 4.954, -7.151], [-0.013, 9.985, -7.136], [0.001, 2.607, -7.135], [2.521, 2.597, -7.139], [-2.495, 2.624, -7.129], [0.004, 7.63, -7.094], [2.522, 6.309, -6.328], [-2.524, 6.296, -6.309], [-0.007, 1.263, -6.321], [0.0, 6.283, -6.306], [-0.015, 3.774, -6.147], [-2.524, 3.785, -6.142], [2.523, 3.775, -6.16], [0.001, 8.808, -6.133], [1.261, 6.29, -5.396], [1.252, 1.259, -5.39], [-1.262, 1.26, -5.392], [-1.266, 6.286, -5.384], [-1.264, 3.783, -5.296], [1.259, 3.779, -5.305], [3.771, 3.775, -5.294], [-3.78, 3.784, -5.289], [1.264, 7.548, -4.455], [-1.258, 7.542, -4.455], [1.268, 5.042, -4.452], [1.256, 2.513, -4.455], [-1.26, 5.042, -4.451], [3.768, 5.04, -4.451], [-1.259, 2.514, -4.452], [-3.775, 5.046, -4.447], [0.0, 0.0, -3.561], [0.0, 2.518, -3.561], [-2.518, 2.518, -3.561], [-2.518, 5.036, -3.561], [2.518, 2.518, -3.561], [2.518, 5.036, -3.561], [0.0, 5.036, -3.561], [0.0, 7.553, -3.561], [0.0, 1.259, -2.67], [0.0, 3.777, -2.67], [-2.518, 3.777, -2.67], [-2.518, 6.294, -2.67], [2.518, 3.777, -2.67], [2.518, 6.294, -2.67], [0.0, 6.294, -2.67], [0.0, 8.812, -2.67], [-3.777, 3.777, -1.78], [1.259, 1.259, -1.78], [-1.259, 1.259, -1.78], [-1.259, 3.777, -1.78], [-1.259, 6.294, -1.78], [3.777, 3.777, -1.78], [1.259, 3.777, -1.78], [1.259, 6.294, -1.78], [-3.777, 5.036, -0.89], [1.259, 2.518, -0.89], [-1.259, 2.518, -0.89], [-1.259, 5.036, -0.89], [-1.259, 7.553, -0.89], [3.777, 5.036, -0.89], [1.259, 5.036, -0.89], [1.259, 7.553, -0.89], [-2.518, 2.518, 0.0], [-2.518, 5.036, 0.0], [0.0, 0.0, 0.0], [0.0, 2.518, 0.0], [0.0, 5.036, 0.0], [0.0, 7.553, 0.0], [2.518, 2.518, 0.0], [2.518, 5.036, 0.0], [-2.518, 3.777, 0.89], [-2.518, 6.294, 0.89], [0.0, 1.259, 0.89], [0.0, 3.777, 0.89], [0.0, 6.294, 0.89], [0.0, 8.812, 0.89], [2.518, 3.777, 0.89], [2.518, 6.294, 0.89], [-1.259, 1.259, 1.78], [-1.259, 3.777, 1.78], [-3.777, 3.777, 1.78], [1.259, 1.259, 1.78], [1.259, 3.777, 1.78], [1.259, 6.294, 1.78], [-1.259, 6.294, 1.78], [3.777, 3.777, 1.78], [-1.259, 2.518, 2.67], [-1.259, 5.036, 2.67], [-3.777, 5.036, 2.67], [1.259, 2.518, 2.67], [1.259, 5.036, 2.67], [1.259, 7.553, 2.67], [-1.259, 7.553, 2.67], [3.777, 5.036, 2.67], [0.0, 0.0, 3.561], [0.0, 2.518, 3.561], [-2.518, 2.518, 3.561], [-2.518, 5.036, 3.561], [2.518, 2.518, 3.561], [2.518, 5.036, 3.561], [0.0, 5.036, 3.561], [0.0, 7.553, 3.561], [0.003, 6.294, 4.447], [0.007, 8.823, 4.446], [-2.522, 3.77, 4.449], [-2.523, 6.301, 4.448], [2.509, 3.785, 4.457], [0.012, 1.252, 4.453], [2.502, 6.29, 4.449], [0.002, 3.774, 4.449], [-1.256, 6.296, 5.286], [3.77, 3.798, 5.312], [-1.259, 3.76, 5.297], [3.775, 6.29, 5.301], [-3.777, 3.777, 5.372], [-3.773, 6.294, 5.392], [1.26, 3.776, 5.385], [1.248, 6.294, 5.391], [-1.25, 7.572, 6.124], [-1.265, 5.019, 6.13], [3.77, 5.072, 6.18], [-1.252, 2.483, 6.178], [-3.755, 5.029, 6.287], [1.235, 7.561, 6.285], [1.283, 2.53, 6.307], [1.24, 5.019, 6.307], [4.977, 5.035, 7.114], [-2.465, 2.523, 7.114], [-0.105, 5.03, 7.123], [-0.1, 7.571, 7.118], [-2.407, 7.56, 7.115], [-2.421, 5.027, 7.127], [2.567, 5.037, 7.176], [-0.042, 2.517, 7.171], [-0.468, 6.312, 7.906], [-2.062, 6.286, 7.916], [-0.356, 8.833, 7.962], [-2.161, 3.757, 7.959], [2.966, 3.754, 7.969], [-0.442, 3.794, 7.972], [-0.022, 1.224, 8.012], [2.535, 6.334, 8.015], [2.154, 6.527, 9.35], [0.35, 1.054, 9.348], [1.254, 8.807, 9.694], [-0.891, 2.897, 9.777], [3.391, 4.662, 9.78], [-2.743, 6.927, 9.778], [0.204, 5.672, 9.778], [-0.729, 7.776, 11.353], [-1.803, 4.804, 11.353], [0.265, 0.771, 11.381], [2.241, 6.766, 11.386], [1.252, 3.777, 11.406], [1.251, 8.807, 12.876], [0.244, 5.768, 12.885], [-2.78, 6.811, 12.887], [-0.77, 2.764, 12.889], [3.272, 4.778, 12.889], [-1.773, 4.775, 14.396], [2.26, 6.788, 14.396], [1.251, 3.767, 14.417], [0.246, 0.746, 14.396], [-0.759, 7.795, 14.398], [1.254, 8.804, 15.922], [0.241, 5.782, 15.922], [-0.767, 2.761, 15.929], [3.264, 4.778, 15.921], [-2.782, 6.785, 15.928], [-1.773, 4.773, 17.439], [2.261, 6.79, 17.446], [1.248, 3.764, 17.445], [0.247, 0.745, 17.443], [-0.762, 7.791, 17.434]]}, "structure_relaxed_in_r2scan": {"lattice_angstrom": [[5.035, 5.035, 0.0], [-5.035, 5.035, 0.0], [2.194, 2.421, 31.763]], "species": ["Ti", "Ti", "Ti", "Ti", "Ti", "Os", "Os", "Os", "Os", "Os", "Ti", "Ti", "Ti", "Ti", "Ti", "C", "C", "C", "C", "C", "C", "C", "C", "C", "C", "C", "C", "C", "C", "C", "C", "C", "C", "C", "C", "C", "C", "C", "C", "C", "C", "C", "C", "C", "C", "C", "C", "C", "C", "C", "C", "C", "C", "C", "C", "C", "C", "C", "C", "C", "C", "C", "C", "C", "C", "C", "C", "C", "C", "C", "C", "C", "C", "C", "C", "C", "C", "C", "C", "C", "C", "C", "C", "C", "C", "C", "C", "C", "C", "C", "C", "C", "C", "C", "C", "C", "C", "C", "C", "C", "C", "C", "C", "C", "C", "C", "C", "C", "C", "C", "C", "C", "C", "C", "C", "C", "C", "C", "C", "C", "C", "C", "C", "C", "C", "C", "C", "C", "C", "C", "C", "C", "C", "C", "C", "C", "C", "C", "C", "C", "C", "C", "C", "C", "C", "C", "C", "C", "C", "C", "C", "C", "C", "C", "C", "C", "C", "C", "C", "C", "C", "C", "C", "C", "C", "C", "C", "C", "C", "C", "Ti", "Ti", "Ti", "Ti", "Ti", "Os", "Os", "Os", "Os", "Os", "Ti", "Ti", "Ti", "Ti", "Ti", "Os", "Os", "Os", "Os", "Os", "Ti", "Ti", "Ti", "Ti", "Ti", "Os", "Os", "Os", "Os", "Os"], "cartesian_positions_angstrom": [[1.073, 2.344, -12.862], [-1.954, 3.362, -12.839], [2.097, 5.38, -12.814], [-0.94, 6.393, -12.794], [0.079, 9.394, -12.781], [1.085, 7.412, -11.398], [-2.948, 5.409, -11.305], [3.064, 3.344, -11.314], [0.079, 4.365, -11.323], [-0.92, 1.348, -11.331], [1.03, 2.39, -9.908], [-1.893, 3.4, -9.836], [2.16, 5.391, -9.657], [-0.837, 6.268, -9.626], [-0.058, 9.219, -9.605], [1.136, 7.218, -9.306], [-1.267, 4.644, -7.978], [3.751, 4.569, -7.962], [1.246, 7.909, -7.955], [-1.224, 7.93, -7.961], [1.248, 4.556, -7.95], [-1.239, 2.946, -7.949], [1.268, 2.936, -7.923], [-3.781, 4.647, -7.962], [0.003, 4.941, -7.143], [-2.526, 4.958, -7.157], [2.512, 4.94, -7.138], [-0.011, 9.998, -7.155], [0.004, 2.611, -7.123], [2.528, 2.594, -7.14], [-2.499, 2.607, -7.134], [0.005, 7.621, -7.103], [2.528, 6.292, -6.315], [-2.52, 6.291, -6.326], [-0.003, 1.265, -6.322], [0.004, 6.286, -6.303], [0.002, 3.778, -6.135], [-2.515, 3.778, -6.152], [2.536, 3.767, -6.142], [0.01, 8.804, -6.152], [1.265, 6.288, -5.39], [1.261, 1.265, -5.393], [-1.252, 1.25, -5.39], [-1.264, 6.288, -5.389], [-1.254, 3.776, -5.293], [1.27, 3.782, -5.294], [3.789, 3.776, -5.296], [-3.77, 3.786, -5.301], [1.259, 7.548, -4.455], [-1.258, 7.543, -4.449], [1.261, 5.045, -4.446], [1.258, 2.515, -4.45], [-1.261, 5.042, -4.45], [3.779, 5.038, -4.448], [-1.262, 2.503, -4.451], [-3.776, 5.047, -4.452], [0.0, 0.0, -3.561], [0.0, 2.518, -3.561], [-2.518, 2.518, -3.561], [-2.518, 5.036, -3.561], [2.518, 2.518, -3.561], [2.518, 5.036, -3.561], [0.0, 5.036, -3.561], [0.0, 7.553, -3.561], [0.0, 1.259, -2.67], [0.0, 3.777, -2.67], [-2.518, 3.777, -2.67], [-2.518, 6.294, -2.67], [2.518, 3.777, -2.67], [2.518, 6.294, -2.67], [0.0, 6.294, -2.67], [0.0, 8.812, -2.67], [-3.777, 3.777, -1.78], [1.259, 1.259, -1.78], [-1.259, 1.259, -1.78], [-1.259, 3.777, -1.78], [-1.259, 6.294, -1.78], [3.777, 3.777, -1.78], [1.259, 3.777, -1.78], [1.259, 6.294, -1.78], [-3.777, 5.036, -0.89], [1.259, 2.518, -0.89], [-1.259, 2.518, -0.89], [-1.259, 5.036, -0.89], [-1.259, 7.553, -0.89], [3.777, 5.036, -0.89], [1.259, 5.036, -0.89], [1.259, 7.553, -0.89], [-2.518, 2.518, 0.0], [-2.518, 5.036, 0.0], [0.0, 0.0, 0.0], [0.0, 2.518, 0.0], [0.0, 5.036, 0.0], [0.0, 7.553, 0.0], [2.518, 2.518, 0.0], [2.518, 5.036, 0.0], [-2.518, 3.777, 0.89], [-2.518, 6.294, 0.89], [0.0, 1.259, 0.89], [0.0, 3.777, 0.89], [0.0, 6.294, 0.89], [0.0, 8.812, 0.89], [2.518, 3.777, 0.89], [2.518, 6.294, 0.89], [-1.259, 1.259, 1.78], [-1.259, 3.777, 1.78], [-3.777, 3.777, 1.78], [1.259, 1.259, 1.78], [1.259, 3.777, 1.78], [1.259, 6.294, 1.78], [-1.259, 6.294, 1.78], [3.777, 3.777, 1.78], [-1.259, 2.518, 2.67], [-1.259, 5.036, 2.67], [-3.777, 5.036, 2.67], [1.259, 2.518, 2.67], [1.259, 5.036, 2.67], [1.259, 7.553, 2.67], [-1.259, 7.553, 2.67], [3.777, 5.036, 2.67], [0.0, 0.0, 3.561], [0.0, 2.518, 3.561], [-2.518, 2.518, 3.561], [-2.518, 5.036, 3.561], [2.518, 2.518, 3.561], [2.518, 5.036, 3.561], [0.0, 5.036, 3.561], [0.0, 7.553, 3.561], [0.005, 6.292, 4.446], [0.009, 8.823, 4.449], [-2.52, 3.766, 4.448], [-2.526, 6.296, 4.446], [2.51, 3.785, 4.451], [0.008, 1.26, 4.457], [2.509, 6.295, 4.456], [0.006, 3.768, 4.45], [-1.261, 6.295, 5.29], [3.776, 3.793, 5.304], [-1.256, 3.755, 5.31], [3.776, 6.294, 5.315], [-3.773, 3.773, 5.37], [-3.769, 6.293, 5.39], [1.258, 3.779, 5.382], [1.25, 6.293, 5.387], [-1.251, 7.57, 6.134], [-1.27, 5.019, 6.131], [3.773, 5.07, 6.19], [-1.255, 2.479, 6.196], [-3.758, 5.018, 6.291], [1.24, 7.565, 6.292], [1.284, 2.534, 6.304], [1.232, 5.022, 6.308], [4.99, 5.028, 7.129], [-2.475, 2.52, 7.13], [-0.113, 5.027, 7.116], [-0.086, 7.557, 7.137], [-2.41, 7.552, 7.118], [-2.432, 5.024, 7.136], [2.557, 5.04, 7.175], [-0.037, 2.507, 7.175], [-0.456, 6.291, 7.91], [-2.06, 6.289, 7.911], [-0.386, 8.829, 7.974], [-2.134, 3.753, 7.975], [2.967, 3.758, 7.969], [-0.451, 3.786, 7.969], [0.022, 1.211, 8.001], [2.494, 6.335, 8.002], [2.222, 6.463, 9.353], [0.292, 1.091, 9.352], [1.258, 8.802, 9.657], [-0.854, 2.918, 9.799], [3.367, 4.622, 9.801], [-2.737, 6.866, 9.791], [0.211, 5.714, 9.79], [-0.735, 7.758, 11.367], [-1.788, 4.817, 11.362], [0.277, 0.754, 11.401], [2.238, 6.783, 11.403], [1.255, 3.77, 11.416], [1.257, 8.806, 12.85], [0.247, 5.761, 12.882], [-2.77, 6.811, 12.888], [-0.769, 2.758, 12.856], [3.281, 4.782, 12.852], [-1.772, 4.779, 14.393], [2.264, 6.788, 14.398], [1.258, 3.771, 14.411], [0.252, 0.753, 14.398], [-0.753, 7.798, 14.406], [1.26, 8.808, 15.906], [0.248, 5.785, 15.906], [-0.76, 2.766, 15.901], [3.27, 4.783, 15.883], [-2.775, 6.785, 15.927], [-1.764, 4.776, 17.402], [2.267, 6.796, 17.42], [1.249, 3.773, 17.417], [0.255, 0.746, 17.421], [-0.76, 7.793, 17.423]]}}, {"contact_face": "(110)", "contact_strains_percent": [0.1, -5.6], "area_angstrom2": 38.0, "formula": "C108Os15Ti21", "electron_barrier_eV": 3.74, "hole_barrier_eV": 1.56, "interface_energy_J_per_m2": 3.95, "rough_electron_barriers_at_the_semiconductors_upper_and_lower_faces_from_the_field_in_its_middle_eV": [3.54, 3.94], "k_mesh": [6, 4, 1], "largest_force_eV_per_angstrom": 0.25, "relaxation_settled": true, "thickest_mixed_layer_angstrom": 0.0, "contact_atoms": 36, "contact_atoms_over_3.6_angstrom_from_the_semiconductors": 24, "structure_from_the_learned_potential": {"lattice_angstrom": [[5.035, 0.0, 0.0], [0.0, 7.553, 0.0], [1.676, -1.27, 29.666]], "species": ["Ti", "Os", "Ti", "Ti", "Os", "Os", "Os", "Os", "Ti", "Ti", "Ti", "Ti", "C", "C", "C", "C", "C", "C", "C", "C", "C", "C", "C", "C", "C", "C", "C", "C", "C", "C", "C", "C", "C", "C", "C", "C", "C", "C", "C", "C", "C", "C", "C", "C", "C", "C", "C", "C", "C", "C", "C", "C", "C", "C", "C", "C", "C", "C", "C", "C", "C", "C", "C", "C", "C", "C", "C", "C", "C", "C", "C", "C", "C", "C", "C", "C", "C", "C", "C", "C", "C", "C", "C", "C", "C", "C", "C", "C", "C", "C", "C", "C", "C", "C", "C", "C", "C", "C", "C", "C", "C", "C", "C", "C", "C", "C", "C", "C", "C", "C", "C", "C", "C", "C", "C", "C", "C", "C", "C", "C", "Ti", "Ti", "Ti", "Ti", "Os", "Ti", "Os", "Ti", "Os", "Os", "Ti", "Ti", "Os", "Os", "Os", "Ti", "Ti", "Ti", "Os", "Os", "Os", "Ti", "Ti", "Ti"], "cartesian_positions_angstrom": [[0.002, 5.034, -12.01], [2.521, 5.033, -11.981], [3.321, 0.016, -11.912], [1.72, 2.502, -11.914], [0.81, 0.022, -11.879], [4.233, 2.492, -11.881], [4.027, 6.295, -9.736], [1.019, 3.768, -9.738], [1.546, 6.261, -9.742], [3.498, 3.801, -9.741], [0.003, 1.255, -9.42], [2.52, 1.255, -9.303], [1.213, 2.568, -8.009], [3.83, 7.502, -8.008], [3.754, 2.606, -7.988], [1.29, 7.463, -7.983], [3.79, 5.012, -7.978], [1.263, 5.062, -7.977], [2.497, 2.518, -7.156], [2.551, 7.546, -7.15], [5.011, 2.522, -7.144], [0.028, 7.547, -7.137], [2.526, 5.032, -7.142], [0.008, 5.034, -7.13], [2.522, 1.257, -6.229], [-0.0, 1.26, -6.228], [2.529, 6.282, -6.217], [2.514, 3.78, -6.224], [0.007, 6.287, -6.214], [5.031, 3.779, -6.221], [1.266, 6.296, -5.334], [3.778, 1.254, -5.34], [1.262, 1.254, -5.337], [3.783, 6.293, -5.333], [1.258, 3.77, -5.339], [3.772, 3.772, -5.338], [1.258, 5.032, -4.448], [3.778, 5.028, -4.443], [1.262, 2.516, -4.444], [1.262, 7.551, -4.442], [3.772, 0.0, -4.445], [3.773, 2.513, -4.441], [2.518, 0.0, -3.561], [2.518, 2.518, -3.561], [2.518, 5.036, -3.561], [0.0, 0.0, -3.561], [0.0, 2.518, -3.561], [0.0, 5.036, -3.561], [2.518, 1.259, -2.67], [2.518, 3.777, -2.67], [2.518, 6.294, -2.67], [0.0, 1.259, -2.67], [0.0, 3.777, -2.67], [5.036, 6.294, -2.67], [3.777, 6.294, -1.78], [3.777, 1.259, -1.78], [3.777, 3.777, -1.78], [1.259, 6.294, -1.78], [1.259, 1.259, -1.78], [1.259, 3.777, -1.78], [3.777, 7.553, -0.89], [3.777, 2.518, -0.89], [3.777, 5.036, -0.89], [1.259, 7.553, -0.89], [1.259, 2.518, -0.89], [1.259, 5.036, -0.89], [0.0, 5.036, 0.0], [0.0, 0.0, 0.0], [0.0, 2.518, 0.0], [2.518, 5.036, 0.0], [2.518, 0.0, 0.0], [2.518, 2.518, 0.0], [0.0, 6.294, 0.89], [0.0, 1.259, 0.89], [0.0, 3.777, 0.89], [2.518, 6.294, 0.89], [2.518, 1.259, 0.89], [2.518, 3.777, 0.89], [1.259, 3.777, 1.78], [1.259, 6.294, 1.78], [1.259, 1.259, 1.78], [3.777, 3.777, 1.78], [3.777, 6.294, 1.78], [3.777, 1.259, 1.78], [1.259, 5.036, 2.67], [1.259, 7.553, 2.67], [1.259, 2.518, 2.67], [3.777, 5.036, 2.67], [3.777, 7.553, 2.67], [3.777, 2.518, 2.67], [2.518, 2.518, 3.561], [2.518, 5.036, 3.561], [2.518, 0.0, 3.561], [5.036, 2.518, 3.561], [5.036, 5.036, 3.561], [5.036, 0.0, 3.561], [2.518, 6.293, 4.416], [5.034, 6.298, 4.429], [2.516, 3.78, 4.473], [5.039, 1.255, 4.47], [2.518, 1.26, 4.475], [5.033, 3.771, 4.467], [3.756, 6.297, 5.281], [1.283, 6.294, 5.279], [3.782, 1.246, 5.367], [1.251, 3.788, 5.361], [1.256, 1.243, 5.362], [3.778, 3.785, 5.361], [1.26, 5.088, 6.232], [1.262, 7.5, 6.24], [3.765, 7.495, 6.234], [3.767, 5.089, 6.24], [3.78, 2.519, 6.299], [1.266, 2.512, 6.292], [0.004, 5.38, 7.058], [5.026, 7.201, 7.051], [2.521, 7.422, 7.101], [2.51, 5.172, 7.103], [5.038, 2.518, 7.177], [2.519, 2.516, 7.183], [3.873, 3.886, 8.406], [1.168, 1.156, 8.405], [1.385, 3.886, 8.531], [3.654, 1.158, 8.537], [2.519, 6.298, 8.889], [5.035, 6.297, 8.996], [2.521, 2.513, 10.844], [5.037, 2.514, 10.93], [0.846, 5.005, 11.025], [4.188, 0.023, 11.029], [3.359, 4.995, 11.06], [1.676, 0.035, 11.064], [4.192, 3.752, 13.236], [0.844, 1.265, 13.242], [2.518, 6.289, 13.259], [1.676, 3.755, 13.22], [3.358, 1.265, 13.232], [5.037, 6.29, 13.273], [2.52, 2.499, 15.475], [4.199, 7.546, 15.49], [0.837, 5.031, 15.479], [5.037, 2.503, 15.475], [1.681, 7.548, 15.519], [3.353, 5.028, 15.484]]}, "structure_relaxed_in_r2scan": {"lattice_angstrom": [[5.035, 0.0, 0.0], [0.0, 7.553, 0.0], [1.678, -1.261, 29.664]], "species": ["Ti", "Os", "Ti", "Ti", "Os", "Os", "Os", "Os", "Ti", "Ti", "Ti", "Ti", "C", "C", "C", "C", "C", "C", "C", "C", "C", "C", "C", "C", "C", "C", "C", "C", "C", "C", "C", "C", "C", "C", "C", "C", "C", "C", "C", "C", "C", "C", "C", "C", "C", "C", "C", "C", "C", "C", "C", "C", "C", "C", "C", "C", "C", "C", "C", "C", "C", "C", "C", "C", "C", "C", "C", "C", "C", "C", "C", "C", "C", "C", "C", "C", "C", "C", "C", "C", "C", "C", "C", "C", "C", "C", "C", "C", "C", "C", "C", "C", "C", "C", "C", "C", "C", "C", "C", "C", "C", "C", "C", "C", "C", "C", "C", "C", "C", "C", "C", "C", "C", "C", "C", "C", "C", "C", "C", "C", "Ti", "Ti", "Ti", "Ti", "Os", "Ti", "Os", "Ti", "Os", "Os", "Ti", "Ti", "Os", "Os", "Os", "Ti", "Ti", "Ti", "Os", "Os", "Os", "Ti", "Ti", "Ti"], "cartesian_positions_angstrom": [[-0.001, 5.037, -12.028], [2.517, 5.038, -12.015], [3.328, 0.015, -11.953], [1.706, 2.507, -11.954], [0.811, 0.023, -11.932], [4.223, 2.499, -11.933], [4.029, 6.294, -9.761], [1.008, 3.781, -9.76], [1.54, 6.295, -9.778], [3.495, 3.781, -9.777], [0.001, 1.262, -9.567], [2.518, 1.261, -9.376], [1.204, 2.507, -8.031], [3.832, 7.57, -8.028], [3.747, 2.593, -7.981], [1.29, 7.481, -7.981], [3.775, 4.994, -7.995], [1.258, 5.082, -7.995], [2.487, 2.517, -7.153], [2.548, 7.562, -7.15], [5.01, 2.52, -7.145], [0.027, 7.555, -7.144], [2.516, 5.031, -7.148], [-0.001, 5.038, -7.151], [2.517, 1.264, -6.222], [0.0, 1.262, -6.23], [2.532, 6.287, -6.234], [2.501, 3.782, -6.224], [0.0, 6.291, -6.225], [5.032, 3.784, -6.226], [1.266, 6.295, -5.349], [3.779, 1.257, -5.343], [1.255, 1.255, -5.341], [3.777, 6.294, -5.345], [1.252, 3.776, -5.339], [3.772, 3.777, -5.346], [1.26, 5.038, -4.449], [3.776, 5.035, -4.449], [1.26, 2.515, -4.448], [1.259, 7.55, -4.449], [3.776, -0.002, -4.448], [3.776, 2.517, -4.451], [2.518, 0.0, -3.561], [2.518, 2.518, -3.561], [2.518, 5.036, -3.561], [0.0, 0.0, -3.561], [0.0, 2.518, -3.561], [0.0, 5.036, -3.561], [2.518, 1.259, -2.67], [2.518, 3.777, -2.67], [2.518, 6.294, -2.67], [0.0, 1.259, -2.67], [0.0, 3.777, -2.67], [5.036, 6.294, -2.67], [3.777, 6.294, -1.78], [3.777, 1.259, -1.78], [3.777, 3.777, -1.78], [1.259, 6.294, -1.78], [1.259, 1.259, -1.78], [1.259, 3.777, -1.78], [3.777, 7.553, -0.89], [3.777, 2.518, -0.89], [3.777, 5.036, -0.89], [1.259, 7.553, -0.89], [1.259, 2.518, -0.89], [1.259, 5.036, -0.89], [0.0, 5.036, 0.0], [0.0, 0.0, 0.0], [0.0, 2.518, 0.0], [2.518, 5.036, 0.0], [2.518, 0.0, 0.0], [2.518, 2.518, 0.0], [0.0, 6.294, 0.89], [0.0, 1.259, 0.89], [0.0, 3.777, 0.89], [2.518, 6.294, 0.89], [2.518, 1.259, 0.89], [2.518, 3.777, 0.89], [1.259, 3.777, 1.78], [1.259, 6.294, 1.78], [1.259, 1.259, 1.78], [3.777, 3.777, 1.78], [3.777, 6.294, 1.78], [3.777, 1.259, 1.78], [1.259, 5.036, 2.67], [1.259, 7.553, 2.67], [1.259, 2.518, 2.67], [3.777, 5.036, 2.67], [3.777, 7.553, 2.67], [3.777, 2.518, 2.67], [2.518, 2.518, 3.561], [2.518, 5.036, 3.561], [2.518, 0.0, 3.561], [5.036, 2.518, 3.561], [5.036, 5.036, 3.561], [5.036, 0.0, 3.561], [2.514, 6.294, 4.444], [5.034, 6.294, 4.45], [2.517, 3.778, 4.459], [5.035, 1.261, 4.46], [2.517, 1.259, 4.458], [5.035, 3.776, 4.46], [3.765, 6.295, 5.32], [1.267, 6.293, 5.322], [3.775, 1.254, 5.346], [1.259, 3.781, 5.346], [1.259, 1.254, 5.345], [3.775, 3.78, 5.345], [1.267, 5.047, 6.25], [1.254, 7.542, 6.256], [3.77, 7.541, 6.249], [3.783, 5.046, 6.254], [3.778, 2.519, 6.278], [1.258, 2.516, 6.279], [0.016, 5.18, 7.086], [5.02, 7.408, 7.087], [2.515, 7.508, 7.125], [2.523, 5.08, 7.124], [5.035, 2.519, 7.147], [2.519, 2.519, 7.153], [3.9, 3.825, 8.489], [1.14, 1.213, 8.483], [1.4, 3.866, 8.637], [3.64, 1.171, 8.632], [2.518, 6.294, 8.876], [5.035, 6.295, 8.906], [2.518, 2.517, 10.907], [5.035, 2.518, 10.941], [0.823, 5.018, 11.026], [4.211, 0.018, 11.025], [3.342, 4.999, 11.04], [1.693, 0.036, 11.039], [4.195, 3.768, 13.238], [0.839, 1.266, 13.239], [2.517, 6.297, 13.245], [1.676, 3.763, 13.218], [3.358, 1.272, 13.22], [5.034, 6.295, 13.226], [2.522, 2.51, 15.461], [4.195, 7.555, 15.47], [0.837, 5.042, 15.46], [5.039, 2.513, 15.465], [1.677, 7.554, 15.468], [3.354, 5.04, 15.464]]}}], "notes_on_the_results": {"notes": ["the search could add or remove atoms at the chemical potentials given, as if from a reservoir, and the interface energy includes what that gained; had the two crystals been their only source, with pure elements left over, the same cells would give 4.76 J/m², or less if those elements reacted in turn"]}, "run_times": ["structure search with the learned potential PET-MAD, 2 runs (144 to 200 atoms): 1,120 to 1,276 s each on 16 vCPUs (AMD EPYC).", "r²SCAN relaxation in our DFT code, 2 runs (144 to 200 atoms): 357 to 640 s each on 16 vCPUs (Intel Xeon).", "r²SCAN single point in our DFT code (200 atoms): 539 s on 16 vCPUs (Intel Xeon).", "r²SCAN single point in our DFT code (144 atoms): 120 s on 16 vCPUs (Intel Xeon)."]}